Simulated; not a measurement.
{"material": "amorphous SiO₂/largely crystalline HfO₂ with an oxide layer of 75% Li and 25% Mo", "family": "dipole layers between amorphous silica and largely crystalline hafnia", "design": {"dopant": "Mo", "codopant": "Li", "share": 75}, "added_cations_1e14_per_cm2": {"Li": 5.44, "Mo": 1.81}, "method": "Learned potentials made this structure. NEP89 quenched the two films, and PET-MAD relaxed them, and then, with every mass set to 25 u, melted the middle of the stack at 5000 K, held it at 3200 K for 4.5 ps, cooled it to 1400 K in 9 ps and then to 100 K, and relaxed it. r²SCAN at 500 eV (PAW, Γ point, dipole correction) then relaxed it for up to 12 steps, towards 0.12 eV/Å. Atoms tagged 0 stayed where the potentials put them, and those tagged 2 moved as one body. The undoped stacks' and crystalline oxides' values were calculated beforehand in the DFT code, with the same PAW files. A threshold shift is the vacuum step of a blank, which is the same stack with a layer of HfO₂, less this stack's.", "check_against_measurements": "This method missed its check: for six elements, differences between mean shifts were 0.32 V off, where 0.25 was allowed and predicting no change gives 0.44. That supports a large change's direction, and not its size. The other quantities are unchecked. No measured shift was compared for Li. No measured shift was compared for Mo.", "limits": "There is no silicon channel, gate metal or fixed charge, and the layer was put at the interface by hand. The potentials have no explicit long-range electrostatics. PET-MAD's energies favour large dipoles more than r²SCAN's do, so it probably exaggerates differences between layers. The slab's free faces can set its gap. The melt's height is fixed by an assumed volume for each oxide, which the added thickness mostly repeats.", "note": "This is one small glass. Its step scatters from glass to glass by 0.6 to 1.2 V, depending on the layer, so only the mean of many is a prediction. A state's shares are as the DFT code divides it among the atoms, and another division would give other shares.", "zero_of_the_shifts": "The blank only adds HfO₂ to HfO₂, which should shift nothing, yet its vacuum step lies 0.26 ± 0.05 V from that of the stack with no layer, for an unknown cause. So the zero of these shifts is unsure by about that much, and those from the blank were mostly more negative than the measured ones.", "threshold_shift_of_all_cells_V": {"mean": -0.818, "standard_error": 0.082, "cells": 128, "mean_from_the_stack_with_no_layer": -0.553}, "r2SCAN": {"vacuum_step_hafnia_less_silica_eV": -0.794, "slab_gap_eV": 2.508, "highest_filled_state_shares": {"O": 0.94, "Si": 0.05, "Hf": 0.0, "Li": 0.01, "Mo": 0.0}, "lowest_empty_state_shares": {"O": 0.36, "Si": 0.0, "Hf": 0.04, "Li": 0.02, "Mo": 0.58}, "threshold_shift_V": 0.02, "largest_force_left_eV_per_angstrom": 0.094, "dopants": {"Li": {"effective_coordination_number": 2.79, "oxygen_bond_angstrom": 1.935, "share_of_its_oxygens_on_Si": 0.5, "share_of_its_oxygens_on_Hf": 0.56}, "Mo": {"effective_coordination_number": 3.93, "oxygen_bond_angstrom": 1.778, "share_of_its_oxygens_on_Si": 0.0, "share_of_its_oxygens_on_Hf": 0.5}}, "Si_O_Si_bridges": 45, "oxygens_on_one_Si": 6, "O_O_bonds": 0}, "structure_from_the_learned_potentials": {"cell_angstrom": [10.5, 10.5, 28.0], "elements": "O O O O O O Si O O O O Si O Si O O O O O O Si Si O O O Si O O Si Si O O Si O O O Si Si O O O Si O Si O Si O O O O O Si Si Si O O Si Si O Si O Si O Si O O O Si O O O Si O O O Hf O O O Hf Hf Hf O O O Hf Hf O O O O O O O O O O O Hf O O Hf O Hf O Hf O O Hf Hf O O Hf O O Hf Hf Hf O O O O O Hf Hf Hf O O O O O O Hf O O O Hf Hf O O Hf Hf O O Li O O O O O O Li O Mo O Li Li Li Li O Mo", "tags": "10001101011011010100010001101011110100110100101110011000110110110010001012112222121121221212222111111221211221212112211222212111121221121112221211111111111111111", "positions_angstrom": [[9.973, 5.164, 12.179], [0.661, 9.747, 7.992], [6.392, 0.08, 5.728], [7.056, 6.276, 7.617], [9.186, 1.078, 11.55], [6.572, 4.493, 9.556], [3.548, 4.322, 8.239], [1.182, 0.416, 12.411], [1.014, 5.761, 5.37], [1.863, 9.243, 10.426], [2.676, 8.803, 12.846], [2.032, 4.522, 5.668], [3.879, 6.84, 11.628], [7.05, 9.299, 9.73], [0.21, 8.219, 5.874], [8.638, 2.121, 9.278], [8.786, 9.761, 6.717], [3.579, 5.36, 9.483], [6.623, 9.384, 8.142], [3.448, 2.837, 8.887], [7.683, 5.137, 8.548], [3.748, 7.597, 13.11], [4.848, 4.446, 7.27], [6.923, 8.059, 5.792], [3.56, 4.6, 5.017], [10.364, 5.86, 9.292], [4.858, 4.34, 11.529], [0.083, 6.417, 7.781], [1.54, 10.291, 9.241], [8.781, 2.547, 7.742], [8.634, 8.879, 10.016], [2.214, 4.889, 11.789], [1.432, 9.367, 12.018], [5.226, 8.065, 13.555], [0.452, 0.403, 5.614], [3.657, 4.418, 15.254], [10.4, 6.648, 6.171], [6.131, 1.59, 6.295], [0.63, 4.541, 9.558], [8.44, 7.264, 12.04], [1.228, 3.154, 5.22], [0.852, 4.355, 12.512], [7.602, 1.926, 6.854], [0.953, 1.858, 6.18], [0.153, 7.135, 10.277], [5.069, 4.354, 5.663], [8.74, 5.787, 9.556], [6.024, 8.406, 10.524], [6.994, 2.648, 11.341], [2.431, 1.623, 6.79], [10.278, 2.245, 7.235], [0.272, 1.388, 11.508], [7.929, 1.548, 10.626], [3.51, 1.493, 7.982], [5.62, 2.829, 5.343], [5.017, 1.381, 7.448], [8.601, 5.785, 12.743], [6.433, 4.15, 11.153], [8.871, 6.285, 5.684], [3.602, 5.296, 11.124], [0.828, 1.113, 9.934], [7.275, 6.494, 6.026], [7.261, 5.051, 12.202], [9.522, 7.987, 11.05], [2.263, 4.556, 7.28], [8.531, 4.134, 7.61], [6.959, 0.338, 10.263], [10.399, 9.663, 6.547], [6.222, 5.468, 5.271], [3.064, 0.186, 8.791], [10.448, 8.757, 12.155], [7.186, 9.444, 6.607], [9.07, 8.836, 17.289], [3.979, 10.195, 22.971], [10.304, 1.37, 17.052], [9.349, 7.315, 18.7], [9.216, 2.549, 20.97], [7.475, 7.755, 22.926], [7.481, 10.198, 22.974], [5.726, 3.796, 22.554], [8.629, 3.077, 18.829], [7.478, 1.138, 21.449], [8.166, 3.052, 16.858], [7.668, 1.435, 14.746], [3.977, 2.502, 22.921], [9.631, 0.051, 18.279], [3.982, 6.382, 21.448], [9.228, 0.018, 21.16], [2.884, 2.5, 13.198], [3.976, 4.946, 22.979], [8.104, 1.133, 19.091], [2.222, 2.542, 20.968], [0.482, 4.942, 22.983], [9.223, 7.796, 20.968], [5.73, 0.019, 21.156], [0.043, 3.559, 18.8], [7.646, 8.633, 14.887], [5.579, 6.852, 16.701], [5.102, 2.982, 18.954], [5.649, 1.868, 17.314], [6.603, 4.094, 15.067], [5.731, 9.048, 22.546], [5.724, 2.546, 20.966], [5.555, 7.536, 18.66], [7.476, 4.947, 22.983], [2.24, 5.528, 18.532], [6.87, 3.942, 19.021], [0.472, 2.5, 22.924], [9.225, 3.797, 22.558], [5.822, 8.461, 15.542], [5.73, 5.267, 21.164], [4.046, 8.982, 18.993], [7.478, 6.386, 21.454], [4.057, 6.28, 19.315], [5.073, 1.925, 14.821], [2.232, 9.044, 22.546], [0.482, 6.38, 21.451], [4.513, 10.488, 17.602], [2.44, 6.878, 17.13], [2.238, 7.791, 20.962], [7.471, 2.504, 22.926], [3.985, 7.753, 22.919], [9.23, 5.27, 21.171], [2.079, 9.537, 19.282], [3.978, 1.133, 21.446], [1.807, 5.825, 15.422], [0.77, 0.89, 19.348], [9.105, 6.23, 17.033], [3.307, 3.709, 18.556], [0.487, 7.75, 22.918], [2.418, 10.332, 17.548], [2.23, 5.264, 21.161], [9.229, 9.049, 22.551], [1.466, 4.459, 16.944], [0.503, 6.29, 19.338], [0.48, 10.191, 22.977], [9.189, 7.564, 15.548], [1.338, 2.452, 17.796], [6.13, 9.241, 17.557], [2.226, 0.016, 21.157], [0.477, 1.132, 21.451], [2.228, 3.796, 22.554], [0.604, 7.448, 15.158], [5.731, 7.795, 20.962], [6.59, 7.975, 12.244], [1.032, 4.485, 14.097], [2.407, 2.007, 16.042], [0.559, 2.891, 11.875], [0.231, 8.907, 19.061], [4.13, 1.207, 19.332], [8.619, 5.964, 14.34], [2.433, 8.797, 16.125], [3.206, 6.692, 14.282], [6.793, 2.482, 15.734], [7.437, 6.899, 19.28], [4.261, 8.19, 10.252], [5.212, 5.41, 15.497], [1.199, 2.955, 9.403], [8.396, 4.798, 15.904], [4.266, 9.686, 15.782], [3.46, 2.712, 14.775]]}, "structure_after_r2SCAN": {"cell_angstrom": [10.5, 10.5, 28.0], "elements": "O O O O O O Si O O O O Si O Si O O O O O O Si Si O O O Si O O Si Si O O Si O O O Si Si O O O Si O Si O Si O O O O O Si Si Si O O Si Si O Si O Si O Si O O O Si O O O Si O O O Hf O O O Hf Hf Hf O O O Hf Hf O O O O O O O O O O O Hf O O Hf O Hf O Hf O O Hf Hf O O Hf O O Hf Hf Hf O O O O O Hf Hf Hf O O O O O O Hf O O O Hf Hf O O Hf Hf O O Li O O O O O O Li O Mo O Li Li Li Li O Mo", "tags": "10001101011011010100010001101011110100110100101110011000110110110010001012112222121121221212222111111221211221212112211222212111121221121112221211111111111111111", "positions_angstrom": [[9.967, 4.994, 12.127], [0.661, 9.747, 7.992], [6.392, 0.08, 5.728], [7.056, 6.276, 7.617], [9.173, 1.026, 11.566], [6.566, 4.455, 9.522], [3.548, 4.322, 8.239], [1.162, 0.285, 12.428], [1.014, 5.761, 5.37], [1.862, 9.175, 10.414], [2.668, 8.658, 12.876], [2.032, 4.522, 5.668], [3.863, 6.712, 11.629], [7.108, 9.173, 9.708], [0.21, 8.219, 5.874], [8.603, 2.043, 9.257], [8.786, 9.761, 6.717], [3.6, 5.373, 9.475], [6.623, 9.384, 8.142], [3.448, 2.837, 8.887], [7.683, 5.137, 8.548], [3.759, 7.453, 13.116], [4.848, 4.446, 7.27], [6.923, 8.059, 5.792], [3.56, 4.6, 5.017], [10.385, 5.767, 9.258], [4.833, 4.209, 11.472], [0.083, 6.417, 7.781], [1.558, 10.246, 9.243], [8.781, 2.547, 7.742], [8.702, 8.752, 9.975], [2.192, 4.736, 11.705], [1.454, 9.247, 12.008], [5.266, 7.868, 13.492], [0.452, 0.403, 5.614], [3.629, 4.114, 15.187], [10.4, 6.648, 6.171], [6.131, 1.59, 6.295], [0.607, 4.412, 9.452], [8.488, 7.128, 12.027], [1.228, 3.154, 5.22], [0.848, 4.22, 12.482], [7.602, 1.926, 6.854], [0.953, 1.858, 6.18], [0.22, 6.99, 10.295], [5.069, 4.354, 5.663], [8.756, 5.758, 9.552], [6.132, 8.185, 10.453], [6.944, 2.532, 11.278], [2.431, 1.623, 6.79], [10.278, 2.245, 7.235], [0.265, 1.254, 11.509], [7.925, 1.445, 10.604], [3.51, 1.493, 7.982], [5.62, 2.829, 5.343], [5.017, 1.381, 7.448], [8.595, 5.627, 12.68], [6.41, 4.038, 11.095], [8.871, 6.285, 5.684], [3.594, 5.19, 11.116], [0.828, 1.035, 9.953], [7.275, 6.494, 6.026], [7.241, 4.937, 12.133], [9.568, 7.85, 11.028], [2.263, 4.556, 7.28], [8.531, 4.134, 7.61], [7.007, 0.177, 10.32], [10.399, 9.663, 6.547], [6.222, 5.468, 5.271], [3.064, 0.186, 8.791], [10.475, 8.623, 12.144], [7.186, 9.444, 6.607], [9.076, 8.342, 17.32], [4.089, 9.622, 22.877], [10.103, 0.958, 17.242], [9.443, 6.742, 18.629], [9.325, 1.975, 20.876], [7.585, 7.182, 22.832], [7.591, 9.624, 22.88], [5.836, 3.223, 22.46], [8.77, 2.428, 18.611], [7.588, 0.564, 21.354], [8.146, 2.628, 16.649], [7.471, 0.981, 14.547], [4.087, 1.929, 22.827], [9.63, -0.524, 18.4], [4.091, 5.809, 21.354], [9.338, -0.555, 21.066], [2.957, 2.286, 13.038], [4.086, 4.372, 22.885], [8.074, 0.558, 19.114], [2.331, 1.969, 20.874], [0.592, 4.369, 22.889], [9.333, 7.223, 20.874], [5.84, -0.554, 21.062], [0.159, 3.04, 18.74], [7.714, 8.307, 14.875], [5.687, 6.377, 16.589], [5.214, 2.482, 18.895], [5.745, 1.396, 17.241], [6.54, 3.665, 14.88], [5.841, 8.474, 22.452], [5.834, 1.972, 20.871], [5.646, 7.005, 18.568], [7.586, 4.374, 22.889], [2.316, 4.98, 18.483], [7.04, 3.329, 18.926], [0.582, 1.927, 22.83], [9.335, 3.224, 22.464], [5.898, 8.043, 15.493], [5.84, 4.693, 21.07], [4.117, 8.455, 18.888], [7.588, 5.812, 21.359], [4.21, 5.675, 19.21], [4.869, 1.587, 14.897], [2.342, 8.471, 22.452], [0.592, 5.806, 21.357], [4.639, 10.02, 17.559], [2.492, 6.465, 17.195], [2.347, 7.218, 20.867], [7.581, 1.93, 22.832], [4.095, 7.18, 22.825], [9.34, 4.697, 21.077], [2.172, 9.005, 19.154], [4.088, 0.56, 21.352], [1.876, 5.555, 15.456], [0.861, 0.322, 19.281], [9.216, 5.762, 16.911], [3.339, 3.092, 18.425], [0.597, 7.177, 22.824], [2.516, 10.016, 17.494], [2.34, 4.691, 21.067], [9.339, 8.475, 22.457], [1.522, 4.063, 16.873], [0.581, 5.721, 19.267], [0.59, 9.618, 22.883], [9.247, 7.213, 15.53], [1.414, 1.931, 17.729], [6.219, 8.753, 17.505], [2.336, -0.557, 21.063], [0.587, 0.559, 21.357], [2.338, 3.222, 22.46], [0.671, 7.196, 15.178], [5.841, 7.221, 20.867], [6.659, 7.921, 12.23], [1.065, 4.282, 14.054], [2.089, 1.643, 15.768], [0.617, 2.765, 11.812], [0.341, 8.333, 18.988], [4.29, 0.696, 19.27], [8.605, 5.685, 14.281], [2.479, 8.633, 15.868], [3.24, 6.518, 14.288], [6.734, 2.075, 15.597], [7.523, 6.351, 19.182], [4.477, 7.684, 10.055], [5.249, 4.998, 15.37], [1.43, 2.973, 9.894], [8.384, 4.412, 15.76], [4.347, 9.281, 15.733], [3.31, 2.421, 14.688]]}, "run_times": ["melt and quench of 2 cells with the learned potential PET-MAD, 64 runs (161 atoms): 2,026 to 5,312 s each on 4 vCPUs (AMD EPYC, Intel Xeon).", "r²SCAN relaxation, 128 runs (161 atoms): 101 to 1,311 s each on 16 vCPUs (AMD EPYC, Intel Xeon).", "HSE06 single point, 4 runs (161 atoms): 416 to 1,036 s each on 16 vCPUs (AMD EPYC, Intel Xeon)."]}